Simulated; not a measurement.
{"formula": "Cs4RbF6", "space_group": "R-3c", "property": "magnetic ground state among collinear orders", "method": {"name": "r²SCAN", "program": "dft", "known_error": "On insulators without a U in our tests, it told rightly whether a magnet has a net moment or is an antiferromagnet in 124 of 135, missed measured ordered moments by 0.4 μB on average, and gave an order to 9 of 22 that really have none. Its competing phases and elements may have used any of our builds. Put on one zero, their energies agreed within 0.13 meV per atom in nine of ten, but about one magnetic run in fifty ended in another state."}, "notes": ["The moments are spins alone, and a site's is that within a sphere whose radius is about 0.4 of its atom's shortest bond.", "A label such as Cs1 counts that element's sites, in the structure's order.", "By the formula's charges, its anions' p bands have holes, which r²SCAN tends to spread too far. A real crystal would probably trap those, on single anions or between two, and so have a wider gap."], "caution": "Some of these results are doubtful; see the notes after them.", "values": {"magnetic_order": "ferromagnetic", "kind_of_order_is_decided_in_this_method": false, "net_moment_μB_per_formula_unit": 1.0, "magnetisation_T": 0.042, "site_moments_μB": {"Cs1": 0.06, "F": 0.16}, "list_of_orders": [{"order": "parallel spins", "energy_meV_per_magnetic_atom": 0}, {"order": "spins opposed in none of the F–F pairs at 3.38 Å and all at 3.61 Å", "energy_meV_per_magnetic_atom": 0.6}, {"order": "spins opposed in 1/6 of the F–F pairs at 3.38 Å and half at 3.61 Å (0.2 μB on only 2/3 of the F)", "energy_meV_per_magnetic_atom": 5.8}, {"order": "spins opposed in 1/3 of the F–F pairs at 3.38 Å and none at 3.61 Å (0.2 μB on only 1/3 of the F)", "energy_meV_per_magnetic_atom": 10.8}, {"order": "spins opposed in all of the F–F pairs at 3.38 Å and 2/3 at 3.61 Å (0.2 μB on only 1/3 of the F)", "energy_meV_per_magnetic_atom": 12.9}]}, "structure": {"cell": {"a": 11.552, "c": 14.417}, "sites": [["Cs", "6a", 0, 0, 0.25], ["Cs", "18e", 0.3722, 0, 0.25], ["Rb", "6b", 0, 0, 0], ["F", "36f", 0.0221, 0.1928, 0.3846]], "relaxed_in": "r²SCAN", "starting_structure": "a calculated one from the Alexandria database"}, "ground_state": {"method": "r²SCAN", "program": "dft", "energy_above_hull_meV_per_atom": 54}, "notes_on_the_results": {"notes": ["By their coarse meshes of k-points, the list's energies can be several meV off.", "The magnetic order is undecided, since the lowest states are too close to rank with confidence. One of them has opposed spins and no net moment, and the values are for another.", "This is the lowest state found from 39 collinear starts. The list's distances and energies, per F, are from rougher runs with fewer k-points, on the structure relaxed from parallel spins. With the full k-points, and relaxed only where that promised a gain, the best other state lies 0.6 meV per F higher. The list leaves out further states, from +11.2 up."]}}